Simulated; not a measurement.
{"formula": "C4H8Br2N4Zn", "space_group": "P2_1/c", "property": "orbital make-up of the electronic states", "method": {"name": "r²SCAN+rVV10, with Löwdin's projections of the states", "program": "our DFT code", "known_error": "In our tests on 61 crystals, our DFT code and VASP agreed within 0.05 eV on a centre and 1 point on a share nine times in ten, but another choice of orbitals often changes a share by 10 to 60% of itself, and typically moves a centre by 0.1 eV, or by 0.3 for an early metal's d and 0.7 for a metal's p."}, "notes": ["Our DFT code projects the states on free atoms' orbitals, made orthogonal by Löwdin's method, and our own script averages over energy, so counts and shares are approximate.", "A shell's centre is the mean energy of the middle 80% of its filled states, over all its element's atoms, and its marks are the means around their 10% and 90% points. Its count includes its share of the bonds, so a formally empty shell has one too.", "What a shell has below the lowest energy that is counted, as in the 2s bands of N, O and F, is left out, so its count can be short.", "In our tests against measurement (in arXiv:1505.05245 and arXiv:2007.11150), r²SCAN put the d states of Zn and Cd 1.6 to 3.2 eV too high.", "Energies are from the valence-band top, and states are counted down to −12 eV, or −17 for Zn 3d. A shell may have gaps between its marks, so its centre is a mean and needn't be a level. Weight in a distant band can pull a mark far out, and the centre too.", "The shares of the highest filled and the lowest empty state are means over any states that are degenerate with them. Those within 0.3 eV can differ, since a flatter band nearby can outweigh that state.", "The rest of the states lies in shells that aren't named, such as most elements' outer s, or in no orbital, as between the atoms. Most metals' empty p shells aren't projected on, so their neighbours' counts and shares take in part of that weight.", "These states are calculated without spin–orbit coupling, which would split Br 4p.", "The remaining notes are on the crystal's structure and ground state.", "In a crystal of molecules, the gap in r²SCAN+rVV10 was typically 35 to 45% narrower than by G₀W₀ in our tests."], "values": {"filled_shells": {"Zn 3d": {"electrons_per_atom": 10.0, "centre_eV": -5.01, "lower_mark_eV": -5.8, "upper_mark_eV": -3.5}, "C 2p": {"electrons_per_atom": 2.7, "centre_eV": -4.82, "lower_mark_eV": -8.2, "upper_mark_eV": -2.1}, "N 2p": {"electrons_per_atom": 3.5, "centre_eV": -5.01, "lower_mark_eV": -9.8, "upper_mark_eV": -1.0}, "H 1s": {"electrons_per_atom": 0.6, "centre_eV": -5.05, "lower_mark_eV": -8.9, "upper_mark_eV": -2.9}, "Br 4p": {"electrons_per_atom": 5.7, "centre_eV": -0.64, "lower_mark_eV": -2.3, "upper_mark_eV": -0.1}}, "shares_within_0.3_eV_of_the_valence_band_top_percent": {"Br 4p": 90, "N 2p": 5, "C 2p": 2, "Zn 3d": 2, "the rest": 1}, "shares_within_0.3_eV_of_the_conduction_band_bottom_percent": {"N 2p": 42, "C 2p": 39, "H 1s": 9, "Br 4p": 1, "the rest": 8}, "shares_of_the_highest_filled_state_percent": {"Br 4p": 89, "N 2p": 5, "C 2p": 3, "Zn 3d": 1, "the rest": 1}, "shares_of_the_lowest_empty_state_percent": {"N 2p": 43, "C 2p": 37, "H 1s": 9, "Br 4p": 1, "the rest": 9}}, "structure": {"cell": {"a": 6.929, "b": 12.441, "c": 10.996, "beta": 98.15}, "sites": [["Zn", "4e", 0.0913, 0.1023, 0.3973], ["C", "4e", 0.1764, 0.5304, 0.3798], ["C", "4e", 0.2061, 0.0249, 0.7658], ["C", "4e", 0.3476, 0.1229, 0.6374], ["C", "4e", 0.4908, 0.1928, 0.5894], ["N", "4e", 0.1119, 0.01, 0.6546], ["N", "4e", 0.2003, 0.0718, 0.5739], ["N", "4e", 0.3509, 0.0967, 0.7577], ["N", "4e", 0.483, 0.1296, 0.8576], ["H", "4e", 0.0397, 0.5747, 0.3671], ["H", "4e", 0.1769, 0.028, 0.9538], ["H", "4e", 0.2964, 0.5866, 0.4059], ["H", "4e", 0.4217, 0.2331, 0.0521], ["H", "4e", 0.3863, 0.5944, 0.65], ["H", "4e", 0.3909, 0.7131, 0.838], ["H", "4e", 0.449, 0.6511, 0.9842], ["H", "4e", 0.4988, 0.2108, 0.8508], ["Br", "4e", 0.0637, 0.7283, 0.6104], ["Br", "4e", 0.3441, 0.0967, 0.2724]], "relaxed_in": "r²SCAN+rVV10", "starting_structure": "a measured one from the Crystallography Open Database"}, "ground_state": {"method": "r²SCAN+rVV10", "program": "our DFT code", "energy_above_hull_meV_per_atom": 197, "magnetic_order": "none"}, "notes_on_the_results": {"notes": ["The remaining notes are on the crystal's structure and ground state.", "Its volume ends 6% smaller than in the measured structure from which it began. The calculation leaves out thermal and zero-point expansion."]}, "run_times": {"this_property": ["Our DFT code, r²SCAN+rVV10 single point with density of states (76 atoms, 36 k-points, 200-point k-mesh for the density of states): 5.5 min on 16 vCPUs (Intel Xeon)."]}}